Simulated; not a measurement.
{"formula": "Sc3S2", "space_group": "R-3c", "property": "plasma frequency and Fermi velocity", "method": {"name": "r²SCAN", "program": "The DFT code and BoltzTraP2 26.3.1", "known_error": "In our tests on 28 metals, its plasma frequencies missed the measured ones by 13% in the median and were mostly too high, most of all in the magnets Fe and FeSn, at 1.7 and 2.6 times the measured."}, "notes": ["BoltzTraP2 interpolated the bands from 2255 irreducible k-points. The sums over the Fermi surface are at 300 K, without spin–orbit coupling. The plasma frequency is Drude's, unscreened. All electrons are taken to have one mean free path λ, which isn't calculated. Correlations that make electrons heavier are left out."], "caution": "The crystal's structure or ground state is in some doubt; see the notes after the results.", "values": {"plasma_frequency_eV": 2.7, "rms_fermi_velocity_1e5_m_per_s": 2.84, "resistivity_times_mean_free_path_1e-16_ohm_m2": 20.3, "lowest_plasma_frequency_eV": 2.46, "highest_plasma_frequency_eV": 3.14, "resistivity_times_mean_free_path_along_best_axis_1e-16_ohm_m2": 15.3, "resistivity_times_mean_free_path_along_worst_axis_1e-16_ohm_m2": 24.3}, "structure": {"cell": {"a": 6.229, "c": 17.771}, "sites": [["Sc", "18e", 0.3245, 0, 0.25], ["S", "12c", 0, 0, 0.1603]], "relaxed_in": "r²SCAN", "starting_structure": "a calculated one from the Alexandria database"}, "ground_state": {"method": "r²SCAN", "program": "dft", "energy_above_hull_meV_per_atom": 97, "magnetic_order": "none"}, "notes_on_the_results": {"notes": ["The plasma frequency is 2.46 eV in the ab plane and 3.14 along c, with a root mean square of 2.70. On their own k-mesh, these sums have 0.69 states per eV and atom at the Fermi level.", "The resistivity times λ is 24.3 × 10⁻¹⁶ Ω m² in the ab plane and 15.3 along c, with a harmonic mean of 20.3.", "The remaining notes are on the crystal's structure and ground state.", "Another structure of this formula, one from Alexandria in space group R-3m, lies 88 meV per atom below the crystal."]}, "run_times": {"this_property": ["r²SCAN single point with band energies (10 atoms, 245 k-points, bands at 49 k-points): 11 s on 4 vCPUs (AMD EPYC).", "r²SCAN single point with band energies, 8 runs (10 atoms, 245 k-points): from 9 s (bands at 320 k-points) to 35 s (bands at 2,255 k-points) on 16 vCPUs (AMD EPYC), summing to 2.3 min.", "BoltzTraP2, band interpolation and Boltzmann transport, 5 runs (10 atoms, 6 bands): from 4 s (49 irreducible k-points) to 40 s (2,255 irreducible k-points) on 4 vCPUs (AMD EPYC), summing to 62 s.", "Together these used 42 vCPU-minutes."]}}